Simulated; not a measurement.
{"formula": "ScRhPtIn", "space_group": "I-4m2", "property": "Bader charges", "method": {"name": "r²SCAN, with Bader's analysis of the density", "program": "our DFT code", "known_error": "In our tests on over 100 crystals, our DFT code's and VASP's mean charges of an element differed by 0.01 e in the median, and by about 0.3 e at most, in perchlorates, where our DFT code's match a calculation with all the electrons."}, "notes": ["A Bader charge is not an oxidation state: in a salt it's usually smaller, and in an alloy it also counts how the atoms share the space.", "Our own script averages the atoms' charges, and gives any maximum of the density on a bond between two like atoms of a non-metal or metalloid to those atoms.", "Electrons between the atoms, as in an electride, count as an atom's unless the density has a maximum there.", "The values leave out spin–orbit coupling."], "values": {"mean_charges_e": {"Sc": 1.63, "Rh": -0.84, "Pt": -1.33, "In": 0.54}, "mean_basin_volumes_Å3": {"Sc": 9.8, "Rh": 19.4, "Pt": 22.3, "In": 15.7}}, "structure": {"cell": {"a": 4.307, "c": 7.252}, "sites": [["Sc", "2a", 0, 0, 0], ["Rh", "2c", 0, 0.5, 0.25], ["Pt", "2d", 0, 0.5, 0.75], ["In", "2b", 0, 0, 0.5]], "relaxed_in": "r²SCAN", "starting_structure": "a calculated one from the Alexandria database"}, "ground_state": {"method": "r²SCAN", "program": "our DFT code", "energy_above_hull_meV_per_atom": 2, "magnetic_order": "none"}, "run_times": {"this_property": ["Our DFT code, r²SCAN single point with Bader charges (4 atoms, 3,456 k-points): 26 s on 4 vCPUs (AMD EPYC)."]}}